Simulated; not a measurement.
{"formula": "Ni3AuGa2", "space_group": "P4/mmm", "property": "electric field gradients and quadrupole couplings", "method": {"name": "r²SCAN", "program": "our DFT code", "known_error": "These runs use's own PAW data, which differ from the ground state's."}, "notes": ["The gradients are for atoms at rest. Vzz is the tensor's principal value of largest size. A coupling is the size of eQVzz/h, for the isotope's tabulated quadrupole moment Q (Stone, IAEA, INDC(NDS)-0833, 2021). A site's number counts its element's sites in the structure's order.", "Spin–orbit coupling is left out, which can move the gradients at and beside Au. In our tests it moved some heavy elements' by next to nothing, and Bi's in Bi₂Se₃ by over half."], "caution": "Some of these results are doubtful; see the notes after them.", "values": {"sites": {"Ni1": {"Vzz_1e21_V_per_m2": -1.24, "asymmetry": 0.0, "isotope": "61Ni", "quadrupole_coupling_size_MHz": 4.85, "highest_NQR_line_MHz": 2.42}, "Ni2": {"Vzz_1e21_V_per_m2": -0.65, "asymmetry": 0.0, "isotope": "61Ni", "quadrupole_coupling_size_MHz": 2.56, "highest_NQR_line_MHz": 1.28}, "Au": {"Vzz_1e21_V_per_m2": 1.79, "asymmetry": 0.0, "Vzz_axis": "along c", "isotope": "197Au", "quadrupole_coupling_size_MHz": 23.6, "highest_NQR_line_MHz": 11.8}, "Ga": {"Vzz_1e21_V_per_m2": 0.49, "asymmetry": 0.0, "isotope": "69Ga", "quadrupole_coupling_size_MHz": 2.02, "highest_NQR_line_MHz": 1.01}}}, "structure": {"cell": {"a": 2.891, "c": 9.025}, "sites": [["Ni", "1a", 0, 0, 0], ["Ni", "2g", 0, 0, 0.305], ["Au", "1d", 0.5, 0.5, 0.5], ["Ga", "2h", 0.5, 0.5, 0.1604]], "relaxed_in": "r²SCAN", "starting_structure": "a calculated one from the Alexandria database"}, "ground_state": {"method": "r²SCAN", "program": "our DFT code", "energy_above_hull_meV_per_atom": 60, "magnetic_order": "none"}, "notes_on_the_results": {"notes": ["By Löwdin's projections in our DFT code, Au's d orbitals hold 9.70 electrons, and dxy + dx²−y² − (dxz + dyz)/2 − dz² is +0.04, with z along the axis of Vzz. These counts move charge from anions to cations, so they compare only between sites with like neighbours, and to about 0.03 electron. A positive imbalance makes Vzz more positive, but uneven p orbitals, which aren't counted, often outweigh it.", "The gradient at Au is less sure than the known error says. Those of linear gold(I) were 11 to 38% too small, and those of square-planar gold(III) up to 1.9 mm/s off, most of all where the measured one is near zero.", "The gradient at Ni1 and Ni2 is less sure than the known error says. In our repeats of gradients over 0.3 × 10²¹ V/m² that passed our other checks, our DFT code's and VASP's sizes differed by over a quarter at 17 of 48 sites of Ni, against 4% of the sites of most other elements.", "At Ni1, Ni2 and Ga, a coarser mesh of k-points may change the gradient by up to a quarter, or by 0.04 × 10²¹ V/m² where it is small."]}, "run_times": {"this_property": ["Our DFT code, r²SCAN single point with electric field gradients (6 atoms, 5,292 k-points): 66 s on 4 vCPUs (Intel Xeon).", "Our DFT code, r²SCAN single point with electric field gradients on a coarser k-mesh as a check (6 atoms, 2,420 k-points): 24 s on 4 vCPUs (Intel Xeon).", "Our DFT code, r²SCAN single point (6 atoms, 1,152 k-points): 20 s on 4 vCPUs (AMD EPYC).", "Together these used 7.3 vCPU-minutes."]}}